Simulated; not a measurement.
{"formula": "Y2IrAu", "space_group": "P4/mmm", "property": "relaxed structure and formation energy", "method": {"name": "r²SCAN", "program": "dft", "known_error": "On alloys and other crystals with few anions or none in our tests, it missed measured formation enthalpies by 0.05 eV per atom and volumes by 1.5% on average. Its competing phases and elements may have used any of our builds. Put on one zero, their energies agreed within 0.13 meV per atom in nine of ten, but about one magnetic run in fifty ended in another state."}, "notes": ["A learned potential took the relaxation's first steps, and DFT finished it. No distortion of lower symmetry was looked for, except any that an order of spins or orbitals brings, so the crystal may be unstable against one.", "The values with spin–orbit coupling rest on a further run, with no atom moved. All the others leave it out.", "The hull is built from a list of measured and predicted phases of these elements, in the same method. Most of those were relaxed by a learned potential and then loosely by DFT, which in a few left the potential's cell as it was.", "In our tests the cohesive energies of 22 transition metals missed by 0.4 eV per atom on average, and a compound carries its elements' errors in proportion.", "The states at the Fermi level are averaged over about 0.1 eV.", "The formation energy is relative to hcp Y (ferromagnetic in r²SCAN, unlike the real metal; the moments lower that metal by about 40 meV per Y atom), fcc Ir and fcc Au."], "caution": "Some of these results are doubtful; see the notes after them.", "values": {"formation_energy_eV_per_atom": -0.9, "energy_above_hull_meV_per_atom": 13, "cohesive_energy_eV_per_atom": 5.6, "band_gap_eV": 0.0, "states_at_fermi_level_per_eV_per_atom": 0.53, "unenhanced_sommerfeld_coefficient_mJ_per_K2_per_mol_of_atoms": 1.26, "density_g_per_cm3": 10.95, "volume_Å3_per_atom": 21.51, "magnetic_order": "none", "formation_energy_with_spin_orbit_eV_per_atom": -0.897, "band_gap_with_spin_orbit_eV": 0.0, "states_at_fermi_level_with_spin_orbit_per_eV_per_atom": 0.55, "dimensions_of_bonding": 3, "is_polar": false, "nearest_neighbours_Å": {"Y–Ir": 2.97, "Y–Au": 3.1}, "neighbours": {"Y": "4 Ir at 2.97 Å, 4 Au at 3.10 Å and 5 Y (1 at 3.35 and 4 at 3.47 Å)", "Ir": "8 Y at 2.97 Å, 4 Ir at 3.47 Å and 2 Au at 3.57 Å", "Au": "8 Y at 3.10 Å, 4 Au at 3.47 Å and 2 Ir at 3.57 Å"}, "lowest_mixture_of_other_formulas": [{"formula": "Y4Ir3Au", "space_group": "P4/mmm", "share_of_atoms": 0.667, "formation_energy_eV_per_atom": -0.891, "structure_is_by_analogy": true}, {"formula": "YAu", "space_group": "Cmcm", "share_of_atoms": 0.333, "formation_energy_eV_per_atom": -0.957, "structure_is_from": "the Materials Project"}], "energy_above_that_mixture_meV_per_atom": 13}, "structure": {"cell": {"a": 3.472, "c": 7.135}, "sites": [["Y", "2g", 0, 0, 0.2347], ["Ir", "1c", 0.5, 0.5, 0], ["Au", "1d", 0.5, 0.5, 0.5]], "relaxed_in": "r²SCAN", "before_relaxation": {"source": "a calculated one from the Alexandria database", "space_group": "P4/mmm", "cell": {"a": 3.53, "c": 7.044}, "sites": [["Y", "2g", 0, 0, 0.2337], ["Ir", "1c", 0.5, 0.5, 0], ["Au", "1d", 0.5, 0.5, 0.5]]}}, "notes_on_the_results": {"notes": ["Learned potentials relaxed some other structures of this formula and put them higher, and DFT didn't calculate them, so one may still be lower. The nearest is in space group Fm-3m, and is estimated to lie about 35 meV per atom higher.", "The relaxed crystal is itself among the listed phases, one from Alexandria.", "No lower state came from starting with parallel or opposed spins."]}, "run_times": {"relaxation_and_ground_state": ["The learned potential PET-MAD, first guess at the structure, which DFT may not use (4 atoms): 16 s on 4 vCPUs (AMD EPYC).", "r²SCAN single point, 11 runs: from 6 s (4 atoms, 392 k-points, light settings) to 27 s (8 atoms, 192 k-points, spin-polarised, light settings) on 4 vCPUs (Intel Xeon), summing to 2.4 min.", "r²SCAN relaxation (4 atoms, 432 k-points, 5 steps): 14 s on 4 vCPUs (Intel Xeon).", "r²SCAN relaxation (4 atoms, 2,352 k-points, 5 steps): 10 s on 16 vCPUs (Intel Xeon).", "r²SCAN single point with band energies (4 atoms, 512 k-points, bands at 228 k-points): 14 s on 4 vCPUs (Intel Xeon).", "r²SCAN single point with density of states (4 atoms, 1,600 k-points): 19 s on 4 vCPUs (Intel Xeon).", "r²SCAN+SOC single point with density of states (4 atoms, 1,600 k-points): 14 s on 16 vCPUs (Intel Xeon).", "Together these used 20 vCPU-minutes."]}}